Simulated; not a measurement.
{"material": "TiRh₃ on InGaP₂(110)", "family": "metallic compounds on III–V and II–VI semiconductors", "design": {"semiconductor": "InGaP2", "face": "(110)", "contact": "TiRh3"}, "name": "TiRh₃ on InGaP₂(110)", "semiconductor": "InGaP2", "semiconductor_face": "(110)", "contact": "TiRh3", "contact_structure": "relaxed from COD 1537861", "contact_space_group": "Pm-3m", "spin": "none, so any magnetic order is left out", "terminating_element": null, "segregated_element": null, "method": "Periodic cells of alternating semiconductor and contact, each with two interfaces and its own orientation of the contact, which takes the strain. The learned potential PET-MAD chose each cell's endings and arrangement. Our DFT code then relaxed all but the semiconductor's middle in r²SCAN (PAW, 480 eV). A barrier joins r²SCAN's Fermi level to the bulk's HSE06 band edges through the electrostatic potential in that middle, with spin–orbit coupling in the valence edge. It and the interface energy are means of the cell's two interfaces. The interface energy is against the bulk semiconductor and the strained contact, whose strain energy is the learned potential's, at the chemical potentials given, which are in the middle of any range that is left free, and against the pure element for any added atoms. That with no reservoir has each cell at the potentials that favour it least, of those that the two crystals allow with the difference between the two mixed elements held as given. A relaxation has settled once its forces are under 0.12 eV/Å and the next step promises under 0.03 eV, or once they are under 0.35 eV/Å and two steps have gained under 0.03 eV.", "check_against_measurements": {"summary": "This method failed its comparison with measurements on such contacts. Against 47 published barriers of cleanly laid contacts on III–V crystals, nearly all pure metals and two on an antimony-covered face, it was 0.30 eV off (root mean square), and 0.19 eV too low on average. The difference between two contacts on one crystal was 0.22 eV off, which is worse than the 0.17 eV of predicting none, though the difference between two semiconductors under one metal did beat that. These compounds, the ordered alloys and interface energies are unchecked. So these values are this method's, and aren't known to be a real contact's.", "properties": {}}, "notes": ["every interface is clean and at 0 K; the search lets the outer 3 to 4 Å of each crystal mix, which for a reactive metal can take up most or all of the contact, as that may be only 11 Å thick", "the search is short and can miss the lowest arrangement, and the barriers have no image lowering or band bending", "the k-mesh is shifted to leave out the zone's centre, so states at a band's very edge aren't sampled; a negative barrier means that the Fermi level lies in the band, and its size is rough", "VASP supplied the band edges' small steps from the k-mesh to the true extrema, and the spin–orbit shift", "the two mixed elements' chemical potentials differ as the energies of formation of InP and GaP do, or as nearly as the contact allows", "InGaP₂ is an ordered crystal, which stands for the alloy with equal parts"], "caution": "Some of these results are doubtful; see the notes after them.", "electron_barrier_eV": 0.84, "hole_barrier_eV": 0.9, "hse06_band_gap_eV": 1.73, "interface_energy_J_per_m2": 0.03, "interface_energy_with_no_reservoir_J_per_m2": 0.49, "values_are": "means over the cells", "cells_without_a_result": 0, "barrier_standard_error_eV": 0.11, "barrier_standard_error_is": "from these cells' scatter", "chemical_potentials_against_the_elements_eV": {"In": -0.35, "Ga": -0.64, "P": -0.35, "Ti": -1.35, "Rh": -0.45}, "cells": [{"contact_face": "(100)", "contact_strains_percent": [4.8, -0.3], "area_angstrom2": 91.5, "formula": "Ga33In28P61Rh64Ti18", "electron_barrier_eV": 0.9, "hole_barrier_eV": 0.83, "interface_energy_J_per_m2": 0.17, "rough_electron_barriers_at_the_semiconductors_upper_and_lower_faces_from_the_field_in_its_middle_eV": [1.01, 0.79], "k_mesh": [4, 2, 1], "largest_force_eV_per_angstrom": 0.081, "relaxation_settled": true, "thickest_mixed_layer_angstrom": 0.4, "contact_atoms": 82, "contact_atoms_over_3.6_angstrom_from_the_semiconductors": 41, "structure_from_the_learned_potential": {"lattice_angstrom": [[8.004, 0.0, 0.0], [0.0, 11.427, 0.0], [3.549, -5.663, 42.818]], "species": ["Rh", "Rh", "Ti", "Ti", "Ti", "Ti", "Ti", "Rh", "Rh", "Rh", "Ti", "Rh", "Rh", "Ga", "Rh", "Rh", "Rh", "Rh", "Rh", "Rh", "Rh", "Rh", "Rh", "Rh", "P", "P", "P", "P", "Ga", "Ga", "Ga", "Ga", "In", "P", "In", "In", "In", "P", "P", "P", "P", "P", "Ga", "P", "Ga", "P", "Ga", "Ga", "In", "In", "In", "In", "P", "P", "P", "P", "Ga", "P", "Ga", "P", "Ga", "P", "Ga", "P", "P", "In", "P", "In", "P", "In", "P", "In", "Ga", "P", "Ga", "P", "Ga", "P", "Ga", "P", "P", "In", "P", "In", "P", "In", "P", "In", "Ga", "P", "Ga", "P", "Ga", "P", "Ga", "P", "P", "In", "P", "In", "P", "In", "P", "In", "Ga", "P", "Ga", "P", "Ga", "P", "Ga", "P", "P", "P", "P", "P", "In", "In", "In", "In", "Ga", "Ga", "P", "P", "Ga", "Ga", "P", "P", "P", "P", "P", "In", "In", "In", "In", "P", "Ga", "Ga", "Ga", "P", "P", "P", "P", "P", "Rh", "Rh", "Rh", "Rh", "Rh", "Rh", "Rh", "Rh", "Rh", "Rh", "Ga", "Rh", "Ti", "Rh", "Rh", "Ti", "Rh", "Rh", "Ti", "Ti", "Ti", "Ti", "Rh", "Rh", "Rh", "Rh", "Rh", "Rh", "Rh", "Rh", "Rh", "Rh", "Rh", "Rh", "Rh", "Rh", "Ti", "Ti", "Ti", "Ti", "Ti", "Ti", "Rh", "Rh", "Rh", "Rh", "Rh", "Rh", "Rh", "Rh", "Rh", "Rh", "Rh", "Rh", "Rh", "Rh", "Rh", "Rh", "Rh", "Rh"], "cartesian_positions_angstrom": [[6.406, 10.768, -17.8], [2.318, 10.77, -17.801], [0.32, 1.32, -17.754], [0.327, 8.78, -17.748], [4.312, 1.267, -17.672], [4.306, 8.837, -17.667], [0.307, 5.059, -17.57], [6.309, 6.928, -17.579], [6.315, 3.162, -17.58], [2.309, 3.133, -17.566], [4.312, 5.056, -17.561], [2.307, 6.962, -17.556], [4.419, 10.764, -16.026], [0.362, 10.758, -15.871], [6.43, 9.008, -15.823], [6.46, 1.067, -15.778], [2.266, 9.088, -15.744], [2.258, 1.0, -15.71], [0.304, 3.133, -15.661], [4.304, 3.073, -15.659], [0.294, 6.992, -15.614], [4.298, 7.053, -15.607], [2.301, 5.063, -15.485], [6.267, 5.065, -15.479], [2.291, 2.882, -14.538], [6.295, 2.896, -14.527], [2.275, 7.235, -14.467], [6.283, 7.226, -14.437], [6.382, 10.771, -14.041], [3.064, 10.846, -14.01], [4.269, 5.091, -13.991], [0.269, 5.084, -13.988], [1.923, 8.427, -12.165], [7.891, 10.086, -12.13], [6.028, 8.314, -12.077], [2.166, 2.906, -11.97], [6.165, 2.913, -11.963], [3.99, 9.994, -11.998], [4.16, 4.449, -11.767], [0.163, 4.443, -11.762], [1.992, 1.219, -10.101], [6.001, 1.242, -10.082], [7.965, 11.326, -10.094], [2.011, 7.075, -9.992], [3.988, 11.355, -10.04], [6.024, 7.022, -9.922], [4.015, 5.778, -9.86], [0.048, 5.767, -9.848], [1.997, 2.792, -8.052], [5.996, 2.816, -8.042], [2.013, 8.608, -7.983], [6.026, 8.618, -7.967], [0.018, 10.147, -8.015], [4.016, 10.137, -7.996], [3.988, 4.369, -7.97], [8.01, 4.361, -7.963], [8.004, 0.0, -6.003], [6.003, 7.021, -6.003], [8.004, 5.714, -6.003], [6.003, 1.308, -6.003], [4.002, 0.0, -6.003], [2.001, 7.021, -6.003], [4.002, 5.714, -6.003], [2.001, 1.308, -6.003], [8.004, 10.119, -4.002], [6.003, 8.57, -4.002], [8.004, 4.406, -4.002], [6.003, 2.857, -4.002], [4.002, 10.119, -4.002], [2.001, 8.57, -4.002], [4.002, 4.406, -4.002], [2.001, 2.857, -4.002], [8.004, 0.0, -2.001], [6.003, 7.021, -2.001], [8.004, 5.714, -2.001], [6.003, 1.308, -2.001], [4.002, 0.0, -2.001], [2.001, 7.021, -2.001], [4.002, 5.714, -2.001], [2.001, 1.308, -2.001], [8.004, 10.119, 0.0], [6.003, 8.57, 0.0], [8.004, 4.406, 0.0], [6.003, 2.857, 0.0], [4.002, 10.119, 0.0], [2.001, 8.57, 0.0], [4.002, 4.406, 0.0], [2.001, 2.857, 0.0], [8.004, 0.0, 2.001], [6.003, 7.021, 2.001], [8.004, 5.714, 2.001], [6.003, 1.308, 2.001], [4.002, 0.0, 2.001], [2.001, 7.021, 2.001], [4.002, 5.714, 2.001], [2.001, 1.308, 2.001], [8.004, 10.119, 4.002], [6.003, 8.57, 4.002], [8.004, 4.406, 4.002], [6.003, 2.857, 4.002], [4.002, 10.119, 4.002], [2.001, 8.57, 4.002], [4.002, 4.406, 4.002], [2.001, 2.857, 4.002], [8.004, 0.0, 6.003], [6.003, 7.021, 6.003], [8.004, 5.714, 6.003], [6.003, 1.308, 6.003], [4.002, 0.0, 6.003], [2.001, 7.021, 6.003], [4.002, 5.714, 6.003], [2.001, 1.308, 6.003], [0.019, 10.071, 7.959], [3.987, 10.076, 7.966], [7.996, 4.431, 8.001], [3.992, 4.431, 8.002], [5.996, 2.902, 7.976], [1.987, 2.894, 7.988], [6.004, 8.532, 8.048], [2.003, 8.492, 8.065], [0.004, 11.49, 9.842], [3.957, 11.494, 9.856], [5.991, 1.284, 9.91], [1.988, 1.373, 10.002], [4.034, 5.652, 10.062], [7.984, 5.557, 10.118], [6.016, 6.965, 10.082], [1.987, 6.913, 10.104], [7.942, 10.168, 11.768], [3.932, 10.158, 11.768], [4.123, 4.263, 11.988], [1.929, 8.619, 11.951], [5.939, 8.629, 11.975], [6.116, 2.645, 12.017], [1.94, 2.854, 12.123], [7.937, 4.406, 12.164], [5.196, 5.095, 13.968], [3.894, 10.842, 13.977], [7.884, 10.841, 13.981], [1.877, 1.511, 14.394], [5.894, 1.578, 14.435], [2.163, 5.123, 14.526], [1.867, 8.702, 14.517], [5.877, 8.637, 14.559], [5.867, 10.826, 15.482], [1.895, 10.828, 15.487], [3.875, 1.372, 15.598], [7.88, 1.327, 15.616], [5.948, 6.739, 15.704], [3.865, 8.844, 15.672], [7.873, 8.895, 15.68], [5.928, 3.398, 15.788], [1.787, 3.291, 15.793], [1.75, 6.899, 15.825], [7.859, 5.081, 15.835], [3.842, 5.103, 16.058], [3.881, 10.825, 17.573], [5.873, 1.287, 17.574], [5.871, 8.896, 17.579], [7.868, 10.828, 17.579], [1.88, 1.241, 17.608], [1.874, 8.972, 17.624], [3.87, 3.138, 17.686], [3.876, 7.066, 17.705], [7.88, 3.114, 17.753], [7.872, 7.076, 17.764], [1.778, 5.089, 17.786], [5.955, 5.109, 17.829], [1.872, 7.052, 19.558], [1.873, 3.147, 19.565], [1.875, 10.82, 19.51], [5.874, 7.061, 19.58], [5.875, 3.145, 19.566], [5.87, 10.813, 19.445], [7.873, 8.966, 19.523], [7.889, 5.101, 19.628], [7.874, 1.242, 19.518], [3.874, 8.957, 19.52], [3.873, 5.101, 19.542], [3.876, 1.251, 19.515], [7.88, 7.05, 21.418], [7.878, 3.154, 21.419], [7.872, 10.816, 21.441], [3.869, 7.039, 21.407], [3.87, 3.165, 21.408], [3.869, 10.817, 21.403], [1.867, 8.971, 21.42], [1.89, 5.101, 21.415], [1.867, 1.237, 21.425], [5.871, 8.994, 21.422], [5.87, 5.099, 21.411], [5.871, 1.217, 21.418], [1.876, 7.056, 23.26], [1.874, 3.15, 23.266], [1.86, 10.815, 23.36], [5.873, 7.056, 23.251], [5.874, 3.149, 23.255], [5.874, 10.818, 23.393], [7.87, 8.951, 23.323], [7.89, 5.104, 23.251], [7.869, 1.256, 23.326], [3.87, 8.963, 23.31], [3.891, 5.103, 23.23], [3.869, 1.245, 23.313]]}, "structure_relaxed_in_r2scan": {"lattice_angstrom": [[8.004, 0.0, 0.0], [0.0, 11.427, 0.0], [3.543, -5.659, 42.816]], "species": ["Rh", "Rh", "Ti", "Ti", "Ti", "Ti", "Ti", "Rh", "Rh", "Rh", "Ti", "Rh", "Rh", "Ga", "Rh", "Rh", "Rh", "Rh", "Rh", "Rh", "Rh", "Rh", "Rh", "Rh", "P", "P", "P", "P", "Ga", "Ga", "Ga", "Ga", "In", "P", "In", "In", "In", "P", "P", "P", "P", "P", "Ga", "P", "Ga", "P", "Ga", "Ga", "In", "In", "In", "In", "P", "P", "P", "P", "Ga", "P", "Ga", "P", "Ga", "P", "Ga", "P", "P", "In", "P", "In", "P", "In", "P", "In", "Ga", "P", "Ga", "P", "Ga", "P", "Ga", "P", "P", "In", "P", "In", "P", "In", "P", "In", "Ga", "P", "Ga", "P", "Ga", "P", "Ga", "P", "P", "In", "P", "In", "P", "In", "P", "In", "Ga", "P", "Ga", "P", "Ga", "P", "Ga", "P", "P", "P", "P", "P", "In", "In", "In", "In", "Ga", "Ga", "P", "P", "Ga", "Ga", "P", "P", "P", "P", "P", "In", "In", "In", "In", "P", "Ga", "Ga", "Ga", "P", "P", "P", "P", "P", "Rh", "Rh", "Rh", "Rh", "Rh", "Rh", "Rh", "Rh", "Rh", "Rh", "Ga", "Rh", "Ti", "Rh", "Rh", "Ti", "Rh", "Rh", "Ti", "Ti", "Ti", "Ti", "Rh", "Rh", "Rh", "Rh", "Rh", "Rh", "Rh", "Rh", "Rh", "Rh", "Rh", "Rh", "Rh", "Rh", "Ti", "Ti", "Ti", "Ti", "Ti", "Ti", "Rh", "Rh", "Rh", "Rh", "Rh", "Rh", "Rh", "Rh", "Rh", "Rh", "Rh", "Rh", "Rh", "Rh", "Rh", "Rh", "Rh", "Rh"], "cartesian_positions_angstrom": [[6.393, 10.757, -17.819], [2.349, 10.766, -17.802], [0.319, 1.323, -17.775], [0.32, 8.768, -17.772], [4.321, 1.242, -17.672], [4.321, 8.856, -17.66], [0.318, 5.046, -17.596], [6.321, 6.926, -17.592], [6.325, 3.16, -17.593], [2.304, 3.124, -17.57], [4.31, 5.045, -17.599], [2.307, 6.962, -17.568], [4.419, 10.769, -16.022], [0.365, 10.75, -15.93], [6.415, 8.981, -15.816], [6.438, 1.089, -15.804], [2.27, 9.052, -15.77], [2.268, 1.012, -15.729], [0.307, 3.15, -15.683], [4.307, 3.083, -15.683], [0.304, 6.968, -15.656], [4.304, 7.037, -15.651], [2.313, 5.052, -15.53], [6.269, 5.055, -15.525], [2.288, 2.862, -14.511], [6.304, 2.874, -14.501], [2.278, 7.236, -14.445], [6.296, 7.221, -14.42], [6.462, 10.769, -14.083], [3.047, 10.801, -14.032], [4.275, 5.102, -14.019], [0.274, 5.092, -14.018], [1.883, 8.406, -12.145], [7.87, 10.076, -12.127], [5.988, 8.328, -12.082], [2.166, 2.926, -11.958], [6.169, 2.93, -11.95], [3.937, 9.98, -11.991], [4.166, 4.469, -11.783], [0.166, 4.47, -11.78], [1.978, 1.23, -10.099], [5.99, 1.247, -10.083], [7.956, 11.327, -10.097], [2.009, 7.069, -9.97], [3.973, 11.36, -10.046], [6.021, 7.031, -9.924], [4.016, 5.783, -9.86], [0.039, 5.775, -9.848], [1.992, 2.794, -8.057], [5.993, 2.812, -8.047], [2.014, 8.613, -7.981], [6.024, 8.62, -7.971], [0.017, 10.15, -8.011], [4.016, 10.143, -7.997], [3.986, 4.366, -7.97], [8.002, 4.36, -7.964], [8.004, 0.0, -6.003], [6.003, 7.021, -6.003], [8.004, 5.714, -6.003], [6.003, 1.308, -6.003], [4.002, 0.0, -6.003], [2.001, 7.021, -6.003], [4.002, 5.714, -6.003], [2.001, 1.308, -6.003], [8.004, 10.119, -4.002], [6.003, 8.57, -4.002], [8.004, 4.406, -4.002], [6.003, 2.857, -4.002], [4.002, 10.119, -4.002], [2.001, 8.57, -4.002], [4.002, 4.406, -4.002], [2.001, 2.857, -4.002], [8.004, 0.0, -2.001], [6.003, 7.021, -2.001], [8.004, 5.714, -2.001], [6.003, 1.308, -2.001], [4.002, 0.0, -2.001], [2.001, 7.021, -2.001], [4.002, 5.714, -2.001], [2.001, 1.308, -2.001], [8.004, 10.119, 0.0], [6.003, 8.57, 0.0], [8.004, 4.406, 0.0], [6.003, 2.857, 0.0], [4.002, 10.119, 0.0], [2.001, 8.57, 0.0], [4.002, 4.406, 0.0], [2.001, 2.857, 0.0], [8.004, 0.0, 2.001], [6.003, 7.021, 2.001], [8.004, 5.714, 2.001], [6.003, 1.308, 2.001], [4.002, 0.0, 2.001], [2.001, 7.021, 2.001], [4.002, 5.714, 2.001], [2.001, 1.308, 2.001], [8.004, 10.119, 4.002], [6.003, 8.57, 4.002], [8.004, 4.406, 4.002], [6.003, 2.857, 4.002], [4.002, 10.119, 4.002], [2.001, 8.57, 4.002], [4.002, 4.406, 4.002], [2.001, 2.857, 4.002], [8.004, 0.0, 6.003], [6.003, 7.021, 6.003], [8.004, 5.714, 6.003], [6.003, 1.308, 6.003], [4.002, 0.0, 6.003], [2.001, 7.021, 6.003], [4.002, 5.714, 6.003], [2.001, 1.308, 6.003], [0.021, 10.071, 7.963], [3.989, 10.074, 7.966], [7.999, 4.43, 7.992], [3.994, 4.431, 7.999], [5.998, 2.904, 7.979], [1.991, 2.892, 7.992], [6.007, 8.533, 8.051], [2.005, 8.491, 8.068], [0.012, 11.496, 9.843], [3.964, 11.496, 9.854], [5.996, 1.286, 9.91], [1.994, 1.375, 10.007], [4.044, 5.655, 10.054], [7.993, 5.556, 10.108], [6.027, 6.969, 10.082], [1.992, 6.919, 10.105], [7.933, 10.194, 11.791], [3.935, 10.179, 11.788], [4.13, 4.266, 11.983], [1.926, 8.64, 11.938], [5.94, 8.642, 11.965], [6.13, 2.646, 12.013], [1.944, 2.856, 12.119], [7.951, 4.416, 12.158], [5.174, 5.081, 13.978], [3.903, 10.863, 14.007], [7.88, 10.851, 14.02], [1.868, 1.498, 14.393], [5.897, 1.58, 14.431], [2.107, 5.119, 14.568], [1.866, 8.708, 14.505], [5.89, 8.623, 14.544], [5.862, 10.818, 15.538], [1.909, 10.825, 15.531], [3.88, 1.368, 15.651], [7.874, 1.303, 15.672], [5.929, 6.745, 15.728], [3.874, 8.852, 15.704], [7.875, 8.917, 15.72], [5.92, 3.402, 15.771], [1.79, 3.264, 15.784], [1.769, 6.928, 15.822], [7.875, 5.085, 15.864], [3.817, 5.107, 16.04], [3.885, 10.817, 17.607], [5.882, 1.306, 17.584], [5.881, 8.881, 17.592], [7.871, 10.822, 17.614], [1.876, 1.261, 17.623], [1.873, 8.956, 17.637], [3.866, 3.152, 17.679], [3.865, 7.045, 17.707], [7.898, 3.121, 17.772], [7.887, 7.066, 17.783], [1.782, 5.087, 17.806], [5.932, 5.106, 17.826], [1.875, 7.045, 19.562], [1.878, 3.152, 19.572], [1.878, 10.818, 19.507], [5.868, 7.047, 19.582], [5.87, 3.152, 19.566], [5.865, 10.815, 19.451], [7.871, 8.953, 19.533], [7.87, 5.098, 19.623], [7.873, 1.25, 19.533], [3.87, 8.95, 19.54], [3.881, 5.093, 19.534], [3.872, 1.257, 19.536], [7.879, 7.05, 21.418], [7.876, 3.15, 21.416], [7.869, 10.814, 21.448], [3.87, 7.037, 21.409], [3.875, 3.162, 21.414], [3.877, 10.816, 21.395], [1.869, 8.959, 21.419], [1.896, 5.099, 21.411], [1.87, 1.243, 21.419], [5.874, 8.98, 21.415], [5.862, 5.094, 21.422], [5.876, 1.231, 21.416], [1.872, 7.054, 23.264], [1.87, 3.146, 23.265], [1.858, 10.816, 23.352], [5.879, 7.055, 23.256], [5.878, 3.146, 23.266], [5.871, 10.815, 23.382], [7.868, 8.942, 23.307], [7.885, 5.1, 23.255], [7.868, 1.264, 23.309], [3.87, 8.958, 23.298], [3.894, 5.104, 23.248], [3.868, 1.246, 23.298]]}}, {"contact_face": "(110)", "contact_strains_percent": [5.8, 4.8], "area_angstrom2": 45.7, "formula": "Ga12In10P26Rh33Ti12", "electron_barrier_eV": 0.54, "hole_barrier_eV": 1.19, "interface_energy_J_per_m2": -0.2, "rough_electron_barriers_at_the_semiconductors_upper_and_lower_faces_from_the_field_in_its_middle_eV": [0.39, 0.69], "k_mesh": [4, 4, 1], "largest_force_eV_per_angstrom": 0.052, "relaxation_settled": true, "thickest_mixed_layer_angstrom": 0.6, "contact_atoms": 45, "contact_atoms_over_3.6_angstrom_from_the_semiconductors": 28, "structure_from_the_learned_potential": {"lattice_angstrom": [[4.002, 5.714, 0.0], [-4.002, 5.714, 0.0], [-0.018, -2.832, 37.914]], "species": ["Ti", "Ti", "Rh", "Rh", "Rh", "Rh", "Rh", "Rh", "Ti", "Ti", "Rh", "Rh", "P", "P", "P", "P", "Ga", "Ga", "In", "In", "P", "P", "Ga", "P", "Ga", "P", "P", "In", "P", "In", "Ga", "P", "Ga", "P", "P", "In", "P", "In", "Ga", "P", "Ga", "P", "P", "In", "P", "In", "Ga", "P", "Ga", "P", "P", "P", "In", "In", "Ga", "Ga", "P", "P", "Rh", "P", "P", "Rh", "Rh", "Ti", "Ti", "Rh", "Rh", "Rh", "Rh", "Rh", "Rh", "Ti", "Ti", "Rh", "Rh", "Rh", "Rh", "Ti", "Ti", "Rh", "Rh", "Rh", "Rh", "Rh", "Rh", "Ti", "Ti", "Rh", "Rh", "Rh", "Rh", "Rh", "Rh"], "cartesian_positions_angstrom": [[-1.986, 8.567, -14.954], [2.017, 8.566, -14.953], [2.016, 5.778, -14.94], [-1.986, 5.779, -14.94], [0.014, 10.163, -13.62], [0.014, 4.446, -13.624], [0.012, 1.486, -13.523], [0.013, 7.199, -13.522], [2.018, 5.796, -12.49], [-1.982, 5.794, -12.49], [-1.989, 8.579, -12.051], [2.013, 8.58, -12.051], [0.009, 9.578, -11.48], [0.01, 3.866, -11.482], [-1.996, 7.088, -10.218], [2.007, 7.088, -10.218], [0.006, 11.425, -9.924], [0.007, 5.712, -9.925], [-1.996, 8.544, -8.052], [2.006, 8.544, -8.052], [0.006, 10.11, -7.961], [0.006, 4.397, -7.962], [4.002, 5.714, -6.003], [-2.001, 7.021, -6.003], [0.0, 5.714, -6.003], [2.001, 7.021, -6.003], [0.0, 10.119, -4.002], [2.001, 2.857, -4.002], [0.0, 4.406, -4.002], [-2.001, 2.857, -4.002], [4.002, 5.714, -2.001], [-2.001, 7.021, -2.001], [0.0, 5.714, -2.001], [2.001, 7.021, -2.001], [0.0, 10.119, 0.0], [2.001, 2.857, 0.0], [0.0, 4.406, 0.0], [-2.001, 2.857, 0.0], [4.002, 5.714, 2.001], [-2.001, 7.021, 2.001], [0.0, 5.714, 2.001], [2.001, 7.021, 2.001], [0.0, 10.119, 4.002], [2.001, 2.857, 4.002], [0.0, 4.406, 4.002], [-2.001, 2.857, 4.002], [4.002, 5.714, 6.003], [-2.001, 7.021, 6.003], [0.0, 5.714, 6.003], [2.001, 7.021, 6.003], [-0.001, 4.268, 7.833], [-0.003, 10.121, 7.986], [-1.964, 8.48, 8.086], [1.959, 8.484, 8.082], [-0.003, 5.244, 9.875], [-0.005, 11.378, 9.998], [-2.203, 7.23, 10.334], [2.196, 7.236, 10.333], [-0.0, 7.295, 11.036], [-0.006, 9.652, 11.612], [-0.005, 3.752, 11.658], [-2.021, 8.593, 12.274], [2.012, 8.596, 12.276], [1.95, 5.846, 12.65], [-1.946, 5.844, 12.65], [-0.004, 1.475, 13.7], [-0.004, 10.16, 13.772], [-0.003, 4.434, 13.778], [-0.002, 7.187, 13.759], [2.0, 5.782, 15.105], [-2.003, 5.782, 15.105], [-2.0, 8.599, 15.149], [2.001, 8.598, 15.148], [-0.003, 10.016, 16.427], [-0.002, 4.305, 16.432], [-0.003, 7.221, 16.397], [-0.003, 1.502, 16.368], [-2.002, 5.742, 17.76], [2.001, 5.742, 17.76], [-2.004, 8.613, 17.734], [2.001, 8.613, 17.734], [-0.003, 7.161, 19.029], [-0.003, 1.44, 19.009], [-0.003, 4.308, 19.077], [-0.003, 10.019, 19.076], [2.001, 8.598, 20.325], [-2.004, 8.598, 20.326], [-2.004, 5.759, 20.36], [2.0, 5.759, 20.36], [-0.003, 4.363, 21.718], [-0.003, 10.078, 21.718], [-0.004, 1.453, 21.65], [-0.004, 7.159, 21.661]]}, "structure_relaxed_in_r2scan": {"lattice_angstrom": [[4.002, 5.714, 0.0], [-4.002, 5.714, 0.0], [-0.011, -2.802, 37.921]], "species": ["Ti", "Ti", "Rh", "Rh", "Rh", "Rh", "Rh", "Rh", "Ti", "Ti", "Rh", "Rh", "P", "P", "P", "P", "Ga", "Ga", "In", "In", "P", "P", "Ga", "P", "Ga", "P", "P", "In", "P", "In", "Ga", "P", "Ga", "P", "P", "In", "P", "In", "Ga", "P", "Ga", "P", "P", "In", "P", "In", "Ga", "P", "Ga", "P", "P", "P", "In", "In", "Ga", "Ga", "P", "P", "Rh", "P", "P", "Rh", "Rh", "Ti", "Ti", "Rh", "Rh", "Rh", "Rh", "Rh", "Rh", "Ti", "Ti", "Rh", "Rh", "Rh", "Rh", "Ti", "Ti", "Rh", "Rh", "Rh", "Rh", "Rh", "Rh", "Ti", "Ti", "Rh", "Rh", "Rh", "Rh", "Rh", "Rh"], "cartesian_positions_angstrom": [[-1.997, 8.526, -14.956], [2.01, 8.526, -14.956], [2.007, 5.747, -14.923], [-1.995, 5.747, -14.923], [0.006, 10.146, -13.616], [0.006, 4.425, -13.62], [0.005, 1.473, -13.509], [0.005, 7.184, -13.51], [2.006, 5.748, -12.476], [-1.992, 5.747, -12.476], [-1.998, 8.592, -12.078], [2.006, 8.592, -12.078], [0.004, 9.611, -11.472], [0.004, 3.9, -11.473], [-1.999, 7.104, -10.208], [2.005, 7.103, -10.208], [0.002, 11.455, -9.923], [0.002, 5.744, -9.924], [-1.999, 8.552, -8.061], [2.003, 8.552, -8.061], [0.002, 10.124, -7.956], [0.002, 4.411, -7.957], [4.002, 5.714, -6.003], [-2.001, 7.021, -6.003], [0.0, 5.714, -6.003], [2.001, 7.021, -6.003], [0.0, 10.119, -4.002], [2.001, 2.857, -4.002], [0.0, 4.406, -4.002], [-2.001, 2.857, -4.002], [4.002, 5.714, -2.001], [-2.001, 7.021, -2.001], [0.0, 5.714, -2.001], [2.001, 7.021, -2.001], [0.0, 10.119, 0.0], [2.001, 2.857, 0.0], [0.0, 4.406, 0.0], [-2.001, 2.857, 0.0], [4.002, 5.714, 2.001], [-2.001, 7.021, 2.001], [0.0, 5.714, 2.001], [2.001, 7.021, 2.001], [0.0, 10.119, 4.002], [2.001, 2.857, 4.002], [0.0, 4.406, 4.002], [-2.001, 2.857, 4.002], [4.002, 5.714, 6.003], [-2.001, 7.021, 6.003], [0.0, 5.714, 6.003], [2.001, 7.021, 6.003], [-0.003, 4.268, 7.822], [-0.003, 10.144, 7.988], [-1.953, 8.493, 8.085], [1.947, 8.493, 8.084], [-0.004, 5.241, 9.865], [-0.006, 11.401, 10.009], [-2.2, 7.26, 10.324], [2.188, 7.258, 10.323], [-0.006, 7.268, 11.048], [-0.005, 9.68, 11.597], [-0.005, 3.799, 11.67], [-2.014, 8.586, 12.27], [2.004, 8.584, 12.269], [1.972, 5.826, 12.677], [-1.981, 5.826, 12.676], [-0.005, 1.475, 13.696], [-0.005, 10.144, 13.765], [-0.005, 4.417, 13.784], [-0.005, 7.186, 13.751], [1.997, 5.756, 15.096], [-2.006, 5.756, 15.096], [-2.006, 8.577, 15.195], [1.998, 8.576, 15.195], [-0.005, 10.011, 16.441], [-0.005, 4.279, 16.447], [-0.005, 7.203, 16.41], [-0.005, 1.471, 16.387], [-2.002, 5.726, 17.773], [1.993, 5.726, 17.773], [-2.004, 8.616, 17.744], [1.994, 8.616, 17.744], [-0.005, 7.163, 19.035], [-0.005, 1.446, 19.014], [-0.005, 4.312, 19.094], [-0.005, 10.019, 19.091], [1.995, 8.59, 20.348], [-2.004, 8.591, 20.348], [-2.008, 5.758, 20.386], [1.998, 5.758, 20.386], [-0.005, 4.349, 21.728], [-0.005, 10.063, 21.727], [-0.005, 1.449, 21.648], [-0.005, 7.149, 21.661]]}}, {"contact_face": "(100)", "contact_strains_percent": [5.8, -1.2], "area_angstrom2": 91.5, "formula": "Ga32In28P64Rh66Ti18", "electron_barrier_eV": 0.84, "hole_barrier_eV": 0.89, "interface_energy_J_per_m2": 0.31, "k_mesh": [6, 2, 1], "largest_force_eV_per_angstrom": 0.076, "relaxation_settled": true, "thickest_mixed_layer_angstrom": 0.0, "contact_atoms": 84, "contact_atoms_over_3.6_angstrom_from_the_semiconductors": 45, "structure_from_the_learned_potential": {"lattice_angstrom": [[0.0, 5.714, 0.0], [-16.008, 0.0, 0.0], [-1.486, 2.77, 42.919]], "species": ["Ti", "Ti", "Ti", "Ti", "Rh", "Ti", "Rh", "Ti", "Rh", "Rh", "Rh", "Rh", "Rh", "Rh", "Rh", "Rh", "Rh", "Rh", "Rh", "Rh", "Rh", "Rh", "Rh", "Rh", "P", "P", "P", "P", "P", "P", "Ga", "Ga", "Ga", "Ga", "In", "In", "In", "In", "P", "P", "P", "P", "P", "P", "P", "Ga", "P", "Ga", "Ga", "Ga", "In", "In", "In", "In", "P", "P", "P", "P", "Ga", "P", "Ga", "P", "Ga", "P", "Ga", "P", "P", "In", "P", "In", "P", "In", "P", "In", "Ga", "P", "Ga", "P", "Ga", "P", "Ga", "P", "P", "In", "P", "In", "P", "In", "P", "In", "Ga", "P", "Ga", "P", "Ga", "P", "Ga", "P", "P", "In", "P", "In", "P", "In", "P", "In", "Ga", "P", "Ga", "P", "Ga", "P", "Ga", "P", "P", "P", "P", "P", "In", "In", "In", "In", "Ga", "Ga", "Ga", "Ga", "P", "P", "P", "P", "P", "P", "P", "P", "In", "In", "In", "In", "Ga", "Ga", "Ga", "Ga", "P", "P", "P", "P", "P", "P", "Rh", "Rh", "Rh", "Rh", "Rh", "Rh", "Rh", "Rh", "Rh", "Rh", "Rh", "Rh", "Rh", "Rh", "Rh", "Rh", "Rh", "Ti", "Ti", "Rh", "Ti", "Ti", "Ti", "Ti", "Rh", "Rh", "Rh", "Rh", "Rh", "Rh", "Rh", "Rh", "Rh", "Rh", "Rh", "Rh", "Ti", "Ti", "Ti", "Ti", "Ti", "Ti", "Rh", "Rh", "Rh", "Rh", "Rh", "Rh", "Rh", "Rh", "Rh", "Rh", "Rh", "Rh", "Rh", "Rh", "Rh", "Rh", "Rh", "Rh"], "cartesian_positions_angstrom": [[-12.546, 4.998, -17.806], [-9.862, 2.142, -17.797], [-15.181, 2.125, -17.793], [-4.582, 2.127, -17.826], [-4.547, 5.017, -17.803], [-1.894, 5.01, -17.787], [-1.864, 2.12, -17.719], [-7.154, 5.006, -17.742], [-15.196, 4.997, -17.68], [-9.847, 4.996, -17.672], [-12.544, 2.115, -17.66], [-7.199, 2.116, -17.682], [-3.241, 3.595, -15.894], [-5.838, 3.602, -15.843], [-3.253, 0.705, -15.831], [-11.183, 3.57, -15.769], [-5.847, 0.644, -15.774], [-11.175, 0.684, -15.739], [-8.528, 3.561, -15.748], [-8.538, 0.739, -15.726], [-0.534, 3.542, -15.714], [-13.868, 3.558, -15.678], [-0.547, 0.735, -15.67], [-13.873, 0.662, -15.63], [-1.954, 4.996, -14.577], [-9.861, 2.15, -14.532], [-2.11, 2.166, -14.533], [-6.944, 2.144, -14.518], [-15.191, 2.122, -14.41], [-12.505, 2.1, -14.396], [-7.373, 5.035, -14.148], [-4.54, 4.998, -14.117], [-12.329, 5.005, -14.096], [-15.254, 4.996, -14.025], [-9.973, 2.943, -12.067], [-1.969, 2.893, -12.07], [-6.175, 2.683, -12.022], [-13.927, 2.661, -11.995], [-4.134, 4.242, -11.926], [-7.957, 4.479, -11.922], [-12.032, 4.399, -11.858], [-15.878, 4.345, -11.854], [-2.007, 1.265, -10.101], [-9.983, 1.341, -10.068], [-6.0, 1.252, -9.984], [-4.019, 5.653, -10.013], [-13.986, 1.252, -9.945], [-15.994, 5.707, -9.948], [-11.973, 5.736, -9.932], [-8.003, 5.73, -9.931], [-2.01, 2.805, -8.049], [-9.998, 2.84, -8.012], [-5.988, 2.864, -8.007], [-14.005, 2.884, -7.994], [-3.982, 4.396, -7.999], [-8.008, 4.393, -7.983], [-0.024, 4.388, -7.984], [-11.98, 4.402, -7.979], [-12.006, 0.0, -6.003], [-14.007, 1.308, -6.003], [-8.004, 0.0, -6.003], [-10.005, 1.308, -6.003], [-4.002, 0.0, -6.003], [-6.003, 1.308, -6.003], [0.0, 0.0, -6.003], [-2.001, 1.308, -6.003], [-12.006, 4.406, -4.002], [-14.007, 2.857, -4.002], [-8.004, 4.406, -4.002], [-10.005, 2.857, -4.002], [-4.002, 4.406, -4.002], [-6.003, 2.857, -4.002], [0.0, 4.406, -4.002], [-2.001, 2.857, -4.002], [-12.006, 0.0, -2.001], [-14.007, 1.308, -2.001], [-8.004, 0.0, -2.001], [-10.005, 1.308, -2.001], [-4.002, 0.0, -2.001], [-6.003, 1.308, -2.001], [0.0, 0.0, -2.001], [-2.001, 1.308, -2.001], [-12.006, 4.406, 0.0], [-14.007, 2.857, 0.0], [-8.004, 4.406, 0.0], [-10.005, 2.857, 0.0], [-4.002, 4.406, 0.0], [-6.003, 2.857, 0.0], [0.0, 4.406, 0.0], [-2.001, 2.857, 0.0], [-12.006, 0.0, 2.001], [-14.007, 1.308, 2.001], [-8.004, 0.0, 2.001], [-10.005, 1.308, 2.001], [-4.002, 0.0, 2.001], [-6.003, 1.308, 2.001], [0.0, 0.0, 2.001], [-2.001, 1.308, 2.001], [-12.006, 4.406, 4.002], [-14.007, 2.857, 4.002], [-8.004, 4.406, 4.002], [-10.005, 2.857, 4.002], [-4.002, 4.406, 4.002], [-6.003, 2.857, 4.002], [0.0, 4.406, 4.002], [-2.001, 2.857, 4.002], [-12.006, 0.0, 6.003], [-14.007, 1.308, 6.003], [-8.004, 0.0, 6.003], [-10.005, 1.308, 6.003], [-4.002, 0.0, 6.003], [-6.003, 1.308, 6.003], [0.0, 0.0, 6.003], [-2.001, 1.308, 6.003], [-12.024, 4.394, 7.982], [-15.996, 4.394, 7.982], [-4.021, 4.39, 7.983], [-7.991, 4.391, 7.984], [-10.008, 2.867, 8.008], [-2.005, 2.867, 8.008], [-14.011, 2.827, 8.027], [-6.007, 2.821, 8.032], [-16.012, 5.708, 9.949], [-12.019, 5.708, 9.949], [-4.01, 5.696, 9.956], [-8.012, 5.698, 9.956], [-10.013, 1.245, 9.972], [-2.009, 1.244, 9.972], [-14.014, 1.302, 10.071], [-6.01, 1.287, 10.073], [-11.948, 4.347, 11.863], [-0.073, 4.351, 11.865], [-3.942, 4.334, 11.877], [-8.077, 4.339, 11.878], [-10.018, 2.641, 12.045], [-2.002, 2.638, 12.046], [-6.012, 2.877, 12.061], [-14.016, 2.891, 12.067], [-0.496, 4.935, 14.089], [-11.541, 4.934, 14.088], [-8.469, 4.928, 14.106], [-3.563, 4.926, 14.106], [-0.666, 2.022, 14.404], [-11.371, 2.022, 14.402], [-8.664, 2.033, 14.484], [-3.37, 2.032, 14.486], [-6.016, 2.066, 14.502], [-14.019, 2.067, 14.535], [-10.028, 0.568, 15.636], [-2.006, 0.566, 15.64], [-10.028, 3.495, 15.676], [-2.004, 3.494, 15.678], [-15.33, 0.603, 15.742], [-12.711, 0.602, 15.745], [-15.34, 3.494, 15.762], [-4.694, 0.617, 15.777], [-12.698, 3.496, 15.766], [-7.341, 0.618, 15.78], [-7.347, 3.476, 15.801], [-4.683, 3.476, 15.803], [-11.345, 2.034, 17.661], [-0.686, 2.034, 17.663], [-8.704, 4.914, 17.696], [-3.327, 4.914, 17.697], [-14.02, 4.905, 17.695], [-3.353, 2.051, 17.714], [-8.68, 2.051, 17.712], [-6.014, 2.041, 17.728], [-14.021, 2.056, 17.792], [-6.016, 4.908, 17.806], [-11.34, 4.912, 17.808], [-0.694, 4.912, 17.81], [-15.355, 0.627, 19.572], [-12.685, 3.465, 19.57], [-4.673, 0.627, 19.579], [-2.008, 3.464, 19.568], [-10.027, 0.634, 19.568], [-7.36, 3.473, 19.576], [-2.008, 0.633, 19.57], [-15.356, 3.465, 19.571], [-7.36, 0.628, 19.577], [-4.673, 3.474, 19.58], [-12.686, 0.627, 19.572], [-10.026, 3.463, 19.566], [-0.681, 4.908, 21.451], [-14.02, 2.046, 21.457], [-6.019, 4.913, 21.431], [-3.341, 2.048, 21.454], [-11.352, 4.905, 21.46], [-8.698, 2.05, 21.444], [-0.673, 2.045, 21.465], [-14.02, 4.903, 21.452], [-6.018, 2.049, 21.45], [-3.329, 4.909, 21.443], [-11.361, 2.045, 21.471], [-8.706, 4.908, 21.436], [-15.352, 0.612, 23.354], [-12.69, 3.477, 23.352], [-4.677, 0.611, 23.308], [-2.005, 3.482, 23.336], [-10.022, 0.613, 23.339], [-7.367, 3.495, 23.29], [-2.006, 0.614, 23.344], [-15.351, 3.479, 23.347], [-7.366, 0.61, 23.303], [-4.676, 3.495, 23.295], [-12.691, 0.614, 23.358], [-10.024, 3.481, 23.334]]}, "structure_relaxed_in_r2scan": {"lattice_angstrom": [[0.0, 5.714, 0.0], [-16.008, 0.0, 0.0], [-1.483, 2.773, 42.852]], "species": ["Ti", "Ti", "Ti", "Ti", "Rh", "Ti", "Rh", "Ti", "Rh", "Rh", "Rh", "Rh", "Rh", "Rh", "Rh", "Rh", "Rh", "Rh", "Rh", "Rh", "Rh", "Rh", "Rh", "Rh", "P", "P", "P", "P", "P", "P", "Ga", "Ga", "Ga", "Ga", "In", "In", "In", "In", "P", "P", "P", "P", "P", "P", "P", "Ga", "P", "Ga", "Ga", "Ga", "In", "In", "In", "In", "P", "P", "P", "P", "Ga", "P", "Ga", "P", "Ga", "P", "Ga", "P", "P", "In", "P", "In", "P", "In", "P", "In", "Ga", "P", "Ga", "P", "Ga", "P", "Ga", "P", "P", "In", "P", "In", "P", "In", "P", "In", "Ga", "P", "Ga", "P", "Ga", "P", "Ga", "P", "P", "In", "P", "In", "P", "In", "P", "In", "Ga", "P", "Ga", "P", "Ga", "P", "Ga", "P", "P", "P", "P", "P", "In", "In", "In", "In", "Ga", "Ga", "Ga", "Ga", "P", "P", "P", "P", "P", "P", "P", "P", "In", "In", "In", "In", "Ga", "Ga", "Ga", "Ga", "P", "P", "P", "P", "P", "P", "Rh", "Rh", "Rh", "Rh", "Rh", "Rh", "Rh", "Rh", "Rh", "Rh", "Rh", "Rh", "Rh", "Rh", "Rh", "Rh", "Rh", "Ti", "Ti", "Rh", "Ti", "Ti", "Ti", "Ti", "Rh", "Rh", "Rh", "Rh", "Rh", "Rh", "Rh", "Rh", "Rh", "Rh", "Rh", "Rh", "Ti", "Ti", "Ti", "Ti", "Ti", "Ti", "Rh", "Rh", "Rh", "Rh", "Rh", "Rh", "Rh", "Rh", "Rh", "Rh", "Rh", "Rh", "Rh", "Rh", "Rh", "Rh", "Rh", "Rh"], "cartesian_positions_angstrom": [[-12.545, 4.995, -17.803], [-9.858, 2.131, -17.774], [-15.195, 2.116, -17.768], [-4.58, 2.115, -17.818], [-4.557, 5.015, -17.797], [-1.887, 5.008, -17.777], [-1.864, 2.116, -17.711], [-7.153, 4.998, -17.746], [-15.203, 4.989, -17.656], [-9.837, 4.995, -17.642], [-12.545, 2.117, -17.631], [-7.197, 2.12, -17.66], [-3.233, 3.578, -15.912], [-5.826, 3.588, -15.853], [-3.241, 0.708, -15.85], [-11.2, 3.559, -15.775], [-5.84, 0.648, -15.787], [-11.188, 0.69, -15.748], [-8.506, 3.553, -15.736], [-8.518, 0.749, -15.721], [-0.552, 3.512, -15.695], [-13.885, 3.533, -15.688], [-0.569, 0.753, -15.656], [-13.888, 0.671, -15.643], [-1.965, 4.985, -14.602], [-9.855, 2.149, -14.556], [-2.135, 2.161, -14.528], [-6.916, 2.143, -14.494], [-15.203, 2.114, -14.378], [-12.513, 2.095, -14.417], [-7.369, 5.037, -14.145], [-4.534, 4.982, -14.141], [-12.34, 5.004, -14.108], [-15.26, 5.0, -14.062], [-9.976, 2.926, -12.08], [-1.968, 2.922, -12.059], [-6.178, 2.691, -12.014], [-13.943, 2.672, -12.0], [-4.137, 4.248, -11.922], [-7.966, 4.483, -11.924], [-12.036, 4.391, -11.865], [-15.872, 4.364, -11.864], [-2.006, 1.27, -10.104], [-9.986, 1.339, -10.068], [-6.003, 1.256, -9.977], [-4.019, 5.657, -10.014], [-13.983, 1.262, -9.945], [-15.988, 5.713, -9.958], [-11.974, 5.736, -9.948], [-8.003, 5.73, -9.934], [-2.008, 2.804, -8.056], [-10.001, 2.84, -8.02], [-5.991, 2.868, -8.012], [-14.002, 2.887, -8.001], [-3.982, 4.396, -7.994], [-8.011, 4.394, -7.979], [-0.023, 4.39, -7.984], [-11.981, 4.407, -7.98], [-12.006, 0.0, -6.003], [-14.007, 1.308, -6.003], [-8.004, 0.0, -6.003], [-10.005, 1.308, -6.003], [-4.002, 0.0, -6.003], [-6.003, 1.308, -6.003], [0.0, 0.0, -6.003], [-2.001, 1.308, -6.003], [-12.006, 4.406, -4.002], [-14.007, 2.857, -4.002], [-8.004, 4.406, -4.002], [-10.005, 2.857, -4.002], [-4.002, 4.406, -4.002], [-6.003, 2.857, -4.002], [0.0, 4.406, -4.002], [-2.001, 2.857, -4.002], [-12.006, 0.0, -2.001], [-14.007, 1.308, -2.001], [-8.004, 0.0, -2.001], [-10.005, 1.308, -2.001], [-4.002, 0.0, -2.001], [-6.003, 1.308, -2.001], [0.0, 0.0, -2.001], [-2.001, 1.308, -2.001], [-12.006, 4.406, 0.0], [-14.007, 2.857, 0.0], [-8.004, 4.406, 0.0], [-10.005, 2.857, 0.0], [-4.002, 4.406, 0.0], [-6.003, 2.857, 0.0], [0.0, 4.406, 0.0], [-2.001, 2.857, 0.0], [-12.006, 0.0, 2.001], [-14.007, 1.308, 2.001], [-8.004, 0.0, 2.001], [-10.005, 1.308, 2.001], [-4.002, 0.0, 2.001], [-6.003, 1.308, 2.001], [0.0, 0.0, 2.001], [-2.001, 1.308, 2.001], [-12.006, 4.406, 4.002], [-14.007, 2.857, 4.002], [-8.004, 4.406, 4.002], [-10.005, 2.857, 4.002], [-4.002, 4.406, 4.002], [-6.003, 2.857, 4.002], [0.0, 4.406, 4.002], [-2.001, 2.857, 4.002], [-12.006, 0.0, 6.003], [-14.007, 1.308, 6.003], [-8.004, 0.0, 6.003], [-10.005, 1.308, 6.003], [-4.002, 0.0, 6.003], [-6.003, 1.308, 6.003], [0.0, 0.0, 6.003], [-2.001, 1.308, 6.003], [-12.024, 4.396, 7.984], [-15.996, 4.395, 7.984], [-4.019, 4.394, 7.988], [-7.992, 4.394, 7.988], [-10.008, 2.869, 8.018], [-2.004, 2.869, 8.018], [-14.01, 2.827, 8.039], [-6.006, 2.825, 8.034], [-16.012, 5.709, 9.965], [-12.014, 5.709, 9.965], [-4.006, 5.703, 9.975], [-8.012, 5.703, 9.974], [-10.012, 1.255, 9.98], [-2.006, 1.255, 9.98], [-14.013, 1.299, 10.081], [-6.009, 1.292, 10.064], [-11.941, 4.344, 11.875], [-0.079, 4.346, 11.876], [-3.942, 4.353, 11.901], [-8.078, 4.355, 11.902], [-10.002, 2.645, 12.064], [-2.016, 2.645, 12.064], [-6.01, 2.878, 12.06], [-14.016, 2.883, 12.088], [-0.501, 4.94, 14.099], [-11.529, 4.94, 14.098], [-8.455, 4.928, 14.144], [-3.572, 4.928, 14.144], [-0.67, 2.026, 14.441], [-11.362, 2.025, 14.438], [-8.67, 2.033, 14.478], [-3.361, 2.033, 14.476], [-6.017, 2.057, 14.497], [-14.022, 2.068, 14.572], [-10.021, 0.572, 15.662], [-2.011, 0.572, 15.662], [-10.022, 3.487, 15.699], [-2.01, 3.487, 15.7], [-15.344, 0.606, 15.757], [-12.696, 0.606, 15.754], [-15.356, 3.496, 15.775], [-4.695, 0.637, 15.784], [-12.684, 3.495, 15.773], [-7.337, 0.636, 15.788], [-7.346, 3.452, 15.807], [-4.686, 3.452, 15.806], [-11.356, 2.041, 17.638], [-0.679, 2.041, 17.643], [-8.704, 4.908, 17.684], [-3.33, 4.908, 17.685], [-14.017, 4.906, 17.682], [-3.358, 2.045, 17.703], [-8.677, 2.044, 17.703], [-6.015, 2.046, 17.727], [-14.02, 2.05, 17.782], [-6.014, 4.91, 17.777], [-11.35, 4.911, 17.833], [-0.683, 4.911, 17.833], [-15.351, 0.629, 19.547], [-12.688, 3.459, 19.546], [-4.673, 0.622, 19.555], [-2.007, 3.457, 19.544], [-10.028, 0.64, 19.544], [-7.357, 3.478, 19.55], [-2.006, 0.636, 19.546], [-15.352, 3.463, 19.547], [-7.359, 0.621, 19.551], [-4.675, 3.478, 19.554], [-12.688, 0.632, 19.548], [-10.027, 3.453, 19.544], [-0.679, 4.907, 21.422], [-14.02, 2.043, 21.447], [-6.016, 4.915, 21.405], [-3.342, 2.045, 21.434], [-11.354, 4.906, 21.432], [-8.695, 2.048, 21.421], [-0.67, 2.045, 21.432], [-14.018, 4.9, 21.432], [-6.019, 2.05, 21.414], [-3.326, 4.91, 21.418], [-11.364, 2.044, 21.439], [-8.707, 4.908, 21.409], [-15.353, 0.6, 23.332], [-12.684, 3.477, 23.334], [-4.678, 0.612, 23.28], [-2.0, 3.476, 23.3], [-10.022, 0.614, 23.302], [-7.372, 3.498, 23.256], [-2.002, 0.618, 23.31], [-15.35, 3.484, 23.327], [-7.368, 0.604, 23.268], [-4.677, 3.49, 23.26], [-12.684, 0.612, 23.34], [-10.025, 3.482, 23.298]]}}, {"contact_face": "(110)", "contact_strains_percent": [5.8, 4.8], "area_angstrom2": 68.6, "formula": "Ga18In15P39Rh47Ti15", "electron_barrier_eV": 1.06, "hole_barrier_eV": 0.67, "interface_energy_J_per_m2": -0.15, "rough_electron_barriers_at_the_semiconductors_upper_and_lower_faces_from_the_field_in_its_middle_eV": [1.15, 0.97], "depth_of_the_deepest_atom_whose_bonding_differs_from_the_bulks_angstrom": 3.9, "k_mesh": [4, 4, 1], "largest_force_eV_per_angstrom": 0.091, "relaxation_settled": true, "thickest_mixed_layer_angstrom": 2.2, "contact_atoms": 62, "contact_atoms_over_3.6_angstrom_from_the_semiconductors": 29, "structure_from_the_learned_potential": {"lattice_angstrom": [[4.002, 5.714, 0.0], [-8.004, 5.714, 0.0], [3.468, -3.177, 36.162]], "species": ["Ti", "Ti", "Ti", "Rh", "Rh", "Rh", "Rh", "Rh", "Rh", "Rh", "Rh", "Rh", "Ti", "Ti", "Ti", "Rh", "P", "Rh", "P", "P", "P", "Rh", "P", "Rh", "P", "Ga", "P", "Ga", "Ga", "In", "In", "In", "P", "P", "P", "Ga", "P", "Ga", "P", "Ga", "P", "P", "In", "P", "In", "P", "In", "Ga", "P", "Ga", "P", "Ga", "P", "P", "In", "P", "In", "P", "In", "Ga", "P", "Ga", "P", "Ga", "P", "P", "In", "P", "In", "P", "In", "Ga", "P", "Ga", "P", "Ga", "P", "P", "P", "P", "In", "In", "In", "Ga", "Ga", "Ga", "Rh", "Rh", "Rh", "P", "P", "Rh", "Rh", "Rh", "Rh", "P", "P", "P", "Rh", "Rh", "Rh", "Ti", "Ti", "Ti", "Rh", "Rh", "Rh", "Rh", "Rh", "Rh", "Ti", "Ti", "Ti", "Rh", "Rh", "Rh", "Rh", "Rh", "Rh", "Rh", "Rh", "Rh", "Ti", "Ti", "Ti", "Rh", "Rh", "Rh", "Rh", "Rh", "Rh", "Rh", "Rh", "Rh"], "cartesian_positions_angstrom": [[-0.224, 3.084, -15.292], [-1.571, 6.958, -15.281], [-2.896, 10.768, -15.274], [2.474, 4.086, -15.223], [-4.212, 6.023, -15.243], [1.098, 7.838, -15.197], [-2.326, 4.517, -13.953], [-0.866, 9.358, -13.943], [-6.123, 7.473, -13.912], [0.501, 5.464, -13.852], [-3.59, 8.401, -13.898], [3.112, 6.419, -13.775], [-4.085, 6.085, -12.771], [0.92, 7.75, -12.727], [2.475, 4.168, -12.713], [-2.742, 10.709, -12.443], [-1.202, 5.672, -12.407], [-0.285, 3.151, -12.333], [-6.8, 7.246, -11.846], [-0.887, 9.267, -11.645], [-3.582, 8.653, -11.62], [-2.663, 4.277, -11.201], [1.874, 5.955, -10.868], [-1.972, 7.179, -10.774], [-1.542, 2.341, -10.57], [-3.894, 10.941, -10.072], [-6.064, 6.858, -9.842], [-0.24, 5.77, -9.762], [-3.85, 5.843, -9.684], [-1.965, 8.297, -8.286], [-2.002, 2.901, -8.023], [-6.004, 8.592, -7.996], [-3.927, 9.969, -7.936], [0.008, 4.396, -7.901], [-4.074, 4.341, -7.886], [-4.002, 5.714, -6.003], [-2.001, 7.021, -6.003], [4.002, 5.714, -6.003], [-6.003, 7.021, -6.003], [0.0, 5.714, -6.003], [2.001, 7.021, -6.003], [-4.002, 4.406, -4.002], [-2.001, 8.57, -4.002], [-4.002, 10.119, -4.002], [2.001, 2.857, -4.002], [0.0, 4.406, -4.002], [-2.001, 2.857, -4.002], [-4.002, 5.714, -2.001], [-2.001, 7.021, -2.001], [4.002, 5.714, -2.001], [-6.003, 7.021, -2.001], [0.0, 5.714, -2.001], [2.001, 7.021, -2.001], [-4.002, 4.406, 0.0], [-2.001, 8.57, 0.0], [-4.002, 10.119, 0.0], [2.001, 2.857, 0.0], [0.0, 4.406, 0.0], [-2.001, 2.857, 0.0], [-4.002, 5.714, 2.001], [-2.001, 7.021, 2.001], [4.002, 5.714, 2.001], [-6.003, 7.021, 2.001], [0.0, 5.714, 2.001], [2.001, 7.021, 2.001], [-4.002, 4.406, 4.002], [-2.001, 8.57, 4.002], [-4.002, 10.119, 4.002], [2.001, 2.857, 4.002], [0.0, 4.406, 4.002], [-2.001, 2.857, 4.002], [-4.002, 5.714, 6.003], [-2.001, 7.021, 6.003], [4.002, 5.714, 6.003], [-6.003, 7.021, 6.003], [0.0, 5.714, 6.003], [2.001, 7.021, 6.003], [-0.001, 4.213, 7.75], [-3.986, 4.351, 7.878], [-4.023, 10.105, 8.089], [-1.972, 8.483, 8.125], [-6.012, 8.394, 8.147], [-2.082, 2.692, 8.239], [0.896, 5.685, 9.32], [-4.046, 5.742, 9.725], [-6.897, 5.274, 10.104], [-0.158, 7.767, 10.115], [2.811, 4.483, 10.432], [-5.665, 7.32, 10.513], [-1.866, 6.32, 10.552], [-0.888, 3.073, 10.741], [-2.759, 8.509, 10.931], [-0.084, 5.109, 11.592], [-2.728, 4.247, 11.556], [0.048, 1.212, 11.837], [-0.859, 9.178, 12.075], [2.034, 5.874, 12.14], [-4.481, 7.908, 12.276], [-4.784, 5.673, 12.945], [1.911, 3.665, 12.982], [0.595, 7.556, 13.002], [-3.341, 10.325, 13.157], [-2.028, 6.515, 13.162], [-0.819, 3.034, 13.299], [2.736, 6.152, 14.287], [-2.796, 4.3, 14.325], [-1.437, 8.994, 14.347], [-0.076, 5.246, 14.359], [-6.72, 7.037, 14.334], [-4.027, 8.05, 14.443], [1.916, 3.734, 15.683], [0.607, 7.566, 15.682], [-4.802, 5.67, 15.66], [-3.399, 10.408, 15.708], [-0.745, 2.813, 15.729], [-2.078, 6.621, 15.709], [-4.077, 8.041, 17.064], [2.543, 6.108, 16.948], [-2.776, 4.234, 16.964], [-6.749, 7.09, 16.975], [-0.073, 5.192, 16.986], [-1.423, 8.981, 17.035], [-0.758, 2.804, 18.286], [-2.092, 6.612, 18.302], [-3.422, 10.414, 18.314], [1.916, 3.744, 18.329], [0.595, 7.572, 18.306], [-4.762, 5.65, 18.307], [-6.747, 7.07, 19.61], [-0.052, 5.206, 19.617], [-1.397, 9.008, 19.688], [2.592, 6.129, 19.588], [-2.768, 4.246, 19.602], [-4.119, 7.994, 19.679]]}, "structure_relaxed_in_r2scan": {"lattice_angstrom": [[4.002, 5.714, 0.0], [-8.004, 5.714, 0.0], [3.485, -3.17, 36.174]], "species": ["Ti", "Ti", "Ti", "Rh", "Rh", "Rh", "Rh", "Rh", "Rh", "Rh", "Rh", "Rh", "Ti", "Ti", "Ti", "Rh", "P", "Rh", "P", "P", "P", "Rh", "P", "Rh", "P", "Ga", "P", "Ga", "Ga", "In", "In", "In", "P", "P", "P", "Ga", "P", "Ga", "P", "Ga", "P", "P", "In", "P", "In", "P", "In", "Ga", "P", "Ga", "P", "Ga", "P", "P", "In", "P", "In", "P", "In", "Ga", "P", "Ga", "P", "Ga", "P", "P", "In", "P", "In", "P", "In", "Ga", "P", "Ga", "P", "Ga", "P", "P", "P", "P", "In", "In", "In", "Ga", "Ga", "Ga", "Rh", "Rh", "Rh", "P", "P", "Rh", "Rh", "Rh", "Rh", "P", "P", "P", "Rh", "Rh", "Rh", "Ti", "Ti", "Ti", "Rh", "Rh", "Rh", "Rh", "Rh", "Rh", "Ti", "Ti", "Ti", "Rh", "Rh", "Rh", "Rh", "Rh", "Rh", "Rh", "Rh", "Rh", "Ti", "Ti", "Ti", "Rh", "Rh", "Rh", "Rh", "Rh", "Rh", "Rh", "Rh", "Rh"], "cartesian_positions_angstrom": [[-0.246, 3.088, -15.306], [-1.571, 6.944, -15.323], [-2.905, 10.744, -15.292], [2.447, 4.08, -15.246], [-4.232, 6.025, -15.23], [1.078, 7.845, -15.211], [-2.322, 4.501, -13.954], [-0.839, 9.365, -13.941], [-6.178, 7.474, -13.93], [0.498, 5.457, -13.848], [-3.621, 8.399, -13.888], [3.1, 6.426, -13.792], [-4.127, 6.086, -12.776], [0.925, 7.744, -12.737], [2.496, 4.19, -12.716], [-2.77, 10.725, -12.462], [-1.215, 5.699, -12.44], [-0.264, 3.131, -12.348], [-6.765, 7.24, -11.845], [-0.898, 9.314, -11.651], [-3.604, 8.66, -11.605], [-2.625, 4.298, -11.226], [1.893, 5.939, -10.888], [-1.97, 7.181, -10.804], [-1.567, 2.343, -10.577], [-3.858, 10.937, -10.086], [-6.049, 6.863, -9.821], [-0.246, 5.772, -9.766], [-3.828, 5.838, -9.686], [-1.982, 8.277, -8.294], [-2.016, 2.891, -8.016], [-5.998, 8.602, -7.981], [-3.927, 9.987, -7.945], [0.0, 4.391, -7.907], [-4.088, 4.344, -7.89], [-4.002, 5.714, -6.003], [-2.001, 7.021, -6.003], [4.002, 5.714, -6.003], [-6.003, 7.021, -6.003], [0.0, 5.714, -6.003], [2.001, 7.021, -6.003], [-4.002, 4.406, -4.002], [-2.001, 8.57, -4.002], [-4.002, 10.119, -4.002], [2.001, 2.857, -4.002], [0.0, 4.406, -4.002], [-2.001, 2.857, -4.002], [-4.002, 5.714, -2.001], [-2.001, 7.021, -2.001], [4.002, 5.714, -2.001], [-6.003, 7.021, -2.001], [0.0, 5.714, -2.001], [2.001, 7.021, -2.001], [-4.002, 4.406, 0.0], [-2.001, 8.57, 0.0], [-4.002, 10.119, 0.0], [2.001, 2.857, 0.0], [0.0, 4.406, 0.0], [-2.001, 2.857, 0.0], [-4.002, 5.714, 2.001], [-2.001, 7.021, 2.001], [4.002, 5.714, 2.001], [-6.003, 7.021, 2.001], [0.0, 5.714, 2.001], [2.001, 7.021, 2.001], [-4.002, 4.406, 4.002], [-2.001, 8.57, 4.002], [-4.002, 10.119, 4.002], [2.001, 2.857, 4.002], [0.0, 4.406, 4.002], [-2.001, 2.857, 4.002], [-4.002, 5.714, 6.003], [-2.001, 7.021, 6.003], [4.002, 5.714, 6.003], [-6.003, 7.021, 6.003], [0.0, 5.714, 6.003], [2.001, 7.021, 6.003], [0.033, 4.214, 7.751], [-3.989, 4.341, 7.871], [-4.014, 10.156, 8.093], [-1.985, 8.468, 8.141], [-5.951, 8.393, 8.141], [-2.066, 2.7, 8.237], [0.873, 5.688, 9.349], [-4.052, 5.737, 9.729], [-6.88, 5.268, 10.125], [-0.177, 7.801, 10.141], [2.81, 4.488, 10.465], [-5.651, 7.338, 10.523], [-1.868, 6.332, 10.567], [-0.954, 3.045, 10.756], [-2.759, 8.492, 10.958], [-0.097, 5.087, 11.599], [-2.737, 4.276, 11.54], [0.075, 1.209, 11.813], [-0.858, 9.188, 12.083], [2.037, 5.861, 12.173], [-4.49, 7.907, 12.293], [-4.807, 5.67, 12.941], [1.878, 3.649, 12.973], [0.612, 7.555, 13.002], [-3.368, 10.323, 13.138], [-2.007, 6.511, 13.165], [-0.822, 3.026, 13.316], [2.722, 6.158, 14.291], [-2.788, 4.297, 14.318], [-1.433, 8.998, 14.326], [-0.098, 5.242, 14.347], [-6.722, 7.038, 14.34], [-4.045, 8.033, 14.434], [1.918, 3.725, 15.713], [0.593, 7.578, 15.71], [-4.818, 5.67, 15.698], [-3.417, 10.398, 15.673], [-0.742, 2.804, 15.72], [-2.078, 6.65, 15.691], [-4.068, 8.042, 17.069], [2.541, 6.118, 16.955], [-2.785, 4.232, 16.963], [-6.764, 7.069, 16.984], [-0.08, 5.218, 16.988], [-1.431, 8.984, 17.034], [-0.767, 2.826, 18.296], [-2.09, 6.597, 18.301], [-3.424, 10.432, 18.306], [1.924, 3.748, 18.318], [0.583, 7.569, 18.308], [-4.759, 5.655, 18.314], [-6.76, 7.093, 19.619], [-0.057, 5.185, 19.623], [-1.41, 9.016, 19.677], [2.574, 6.132, 19.592], [-2.764, 4.253, 19.597], [-4.144, 7.999, 19.681]]}}], "notes_on_the_results": {"notes": ["in cells 2, 3 and 4 the two interfaces together are rich in the semiconductor's anions, as the search could choose among a face's endings and add atoms; a real contact with fewer to draw on could have another barrier", "in 1 of its 4 cells the two crystals have mixed, so the interface isn't abrupt: the barrier there is that of the mixed layer found, and not of the contact's own crystal and face, and the interface energy includes the heat of that reaction, as far as this thin cell and short search let it go", "the search could add or remove atoms at the chemical potentials given, as if from a reservoir, and the interface energy includes what that gained; had the two crystals been their only source, with pure elements left over or the alloy's proportions shifted, the same cells would give 0.49 J/m², or less if those elements reacted in turn"]}, "run_times": ["structure search with the learned potential PET-MAD, 5 runs (93 to 212 atoms): 492 to 1,287 s each on 16 vCPUs (AMD EPYC).", "r²SCAN relaxation in our DFT code, 4 runs (93 to 208 atoms): 89 to 451 s each on 16 vCPUs (AMD EPYC).", "r²SCAN single point in our DFT code (204 atoms): 788 s on 60 vCPUs (Intel Xeon).", "r²SCAN single point in our DFT code, 2 runs (93 to 134 atoms): 119 to 199 s each on 16 vCPUs (AMD EPYC).", "r²SCAN single point in our DFT code (208 atoms): 358 s on 60 vCPUs (Intel Xeon)."]}